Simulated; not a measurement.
{"formula": "C8H10ClN3O", "space_group": "P-1", "property": "electric field gradients and quadrupole couplings", "method": {"name": "r²SCAN+rVV10", "program": "dft", "known_error": "In our tests on 74 crystals, 83 quadrupole couplings of various elements lay typically 10% from the measured ones, and within 25% four times in five, though small ones can be far off."}, "notes": ["The gradients are for atoms at rest. Vzz is the tensor's principal value of largest size. A coupling is the size of eQVzz/h, for the isotope's tabulated quadrupole moment Q (Stone, IAEA, INDC(NDS)-0833, 2021). A site's number counts its element's sites in the structure's order.", "Our tests had no ²H, and no ¹⁴N in a molecule. Where water or a CH₃, NH₃ or NH₄ group turns, a measured coupling is an average, and can be far smaller.", "The remaining notes are on the crystal's structure and ground state.", "In a crystal of molecules, the gap in r²SCAN+rVV10 was typically 35 to 45% narrower than by G₀W₀ in our tests."], "caution": "Some of these results are doubtful; see the notes after them.", "values": {"sites": {"C1": {"Vzz_1e21_V_per_m2": -3.13, "asymmetry": 0.69}, "C2": {"Vzz_1e21_V_per_m2": 3.3, "asymmetry": 0.48}, "C3": {"Vzz_1e21_V_per_m2": 4.4, "asymmetry": 0.08}, "C4": {"Vzz_1e21_V_per_m2": 1.73, "asymmetry": 0.53}, "C5": {"Vzz_1e21_V_per_m2": -1.15, "asymmetry": 0.6}, "C6": {"Vzz_1e21_V_per_m2": 2.92, "asymmetry": 0.13}, "C7": {"Vzz_1e21_V_per_m2": -2.76, "asymmetry": 0.22}, "C8": {"Vzz_1e21_V_per_m2": -3.47, "asymmetry": 0.71}, "H1": {"Vzz_1e21_V_per_m2": 2.82, "asymmetry": 0.08, "isotope": "2H", "quadrupole_coupling_size_MHz": 0.195, "highest_NQR_line_MHz": 0.15}, "H2": {"Vzz_1e21_V_per_m2": 2.75, "asymmetry": 0.02, "isotope": "2H", "quadrupole_coupling_size_MHz": 0.19, "highest_NQR_line_MHz": 0.144}, "H3": {"Vzz_1e21_V_per_m2": 2.58, "asymmetry": 0.05, "isotope": "2H", "quadrupole_coupling_size_MHz": 0.178, "highest_NQR_line_MHz": 0.136}, "H4": {"Vzz_1e21_V_per_m2": 2.6, "asymmetry": 0.17, "isotope": "2H", "quadrupole_coupling_size_MHz": 0.18, "highest_NQR_line_MHz": 0.142}, "H5": {"Vzz_1e21_V_per_m2": 3.72, "asymmetry": 0.13, "isotope": "2H", "quadrupole_coupling_size_MHz": 0.257, "highest_NQR_line_MHz": 0.201}, "H6": {"Vzz_1e21_V_per_m2": 3.03, "asymmetry": 0.07, "isotope": "2H", "quadrupole_coupling_size_MHz": 0.209, "highest_NQR_line_MHz": 0.161}, "H7": {"Vzz_1e21_V_per_m2": 2.89, "asymmetry": 0.05, "isotope": "2H", "quadrupole_coupling_size_MHz": 0.2, "highest_NQR_line_MHz": 0.152}, "H8": {"Vzz_1e21_V_per_m2": 2.8, "asymmetry": 0.06, "isotope": "2H", "quadrupole_coupling_size_MHz": 0.193, "highest_NQR_line_MHz": 0.148}, "H9": {"Vzz_1e21_V_per_m2": 3.74, "asymmetry": 0.13, "isotope": "2H", "quadrupole_coupling_size_MHz": 0.258, "highest_NQR_line_MHz": 0.202}, "H10": {"Vzz_1e21_V_per_m2": 3.07, "asymmetry": 0.12, "isotope": "2H", "quadrupole_coupling_size_MHz": 0.212, "highest_NQR_line_MHz": 0.166}, "O": {"Vzz_1e21_V_per_m2": -14.5, "asymmetry": 0.84, "isotope": "17O", "quadrupole_coupling_size_MHz": 8.95, "highest_NQR_line_MHz": 2.43}, "N1": {"Vzz_1e21_V_per_m2": 2.41, "asymmetry": 0.8, "isotope": "14N", "quadrupole_coupling_size_MHz": 1.19, "highest_NQR_line_MHz": 1.13}, "N2": {"Vzz_1e21_V_per_m2": -8.19, "asymmetry": 0.81, "isotope": "14N", "quadrupole_coupling_size_MHz": 4.05, "highest_NQR_line_MHz": 3.86}, "N3": {"Vzz_1e21_V_per_m2": 5.08, "asymmetry": 0.92, "isotope": "14N", "quadrupole_coupling_size_MHz": 2.51, "highest_NQR_line_MHz": 2.46}, "Cl": {"Vzz_1e21_V_per_m2": 2.87, "asymmetry": 0.96, "Vzz_axis": "at 17° to the line to its nearest atom, an H", "isotope": "35Cl", "quadrupole_coupling_size_MHz": 5.67, "highest_NQR_line_MHz": 3.24}}}, "structure": {"cell": {"a": 7.018, "b": 8.367, "c": 8.596, "alpha": 114.5, "beta": 99.88, "gamma": 90.13}, "sites": [["C", "2i", 0.0016, 0.3319, 0.0912], ["C", "2i", 0.0212, 0.4873, 0.2425], ["C", "2i", 0.1197, 0.4783, 0.6558], ["C", "2i", 0.1244, 0.1334, 0.8154], ["C", "2i", 0.1369, 0.2855, 0.9728], ["C", "2i", 0.2784, 0.6004, 0.7017], ["C", "2i", 0.2844, 0.1549, 0.7517], ["C", "2i", 0.2926, 0.7526, 0.8515], ["H", "2i", 0.0137, 0.0249, 0.7546], ["H", "2i", 0.1082, 0.3556, 0.5399], ["H", "2i", 0.1456, 0.5805, 0.2773], ["H", "2i", 0.1803, 0.8962, 0.0647], ["H", "2i", 0.3367, 0.8958, 0.3611], ["H", "2i", 0.3339, 0.0733, 0.6346], ["H", "2i", 0.3908, 0.5783, 0.6251], ["H", "2i", 0.4115, 0.8533, 0.8972], ["H", "2i", 0.4485, 0.8151, 0.4814], ["H", "2i", 0.5046, 0.3658, 0.8565], ["O", "2i", 0.3497, 0.7873, 0.3771], ["N", "2i", 0.1558, 0.7817, 0.9501], ["N", "2i", 0.2953, 0.3931, 0.0033], ["N", "2i", 0.3811, 0.3096, 0.8673], ["Cl", "2i", 0.3159, 0.1232, 0.2916]], "relaxed_in": "r²SCAN+rVV10", "starting_structure": "a measured one from the Crystallography Open Database"}, "ground_state": {"method": "r²SCAN+rVV10", "program": "dft", "energy_above_hull_meV_per_atom": 214, "magnetic_order": "none"}, "notes_on_the_results": {"notes": ["By Löwdin's projections, Cl's p orbital along the axis of Vzz holds 1.85 electrons, and the two across it 1.92 each on average. These counts move charge from anions to cations, so they compare only between sites with like neighbours, and to about 0.03 electron. In our tests an imbalance of under 0.2 electron followed the gradient poorly.", "Where the asymmetry is near 1, Vzz's sign and axis say little.", "The remaining notes are on the crystal's structure and ground state.", "The crystal's relaxation moved far from the starting structure."]}, "run_times": {"this_property": ["r²SCAN+rVV10 single point with electric field gradients (46 atoms, 96 k-points): 30 s on 16 vCPUs (Intel Xeon).", "r²SCAN+rVV10 single point (46 atoms, 96 k-points): 30 s on 16 vCPUs (AMD EPYC).", "Together these used 16 vCPU-minutes."]}}